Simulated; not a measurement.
{"formula": "Ti2MoAl2", "space_group": "C2/m", "property": "optical response and colour of a metal", "method": {"name": "r²SCAN", "program": "dft", "known_error": "In our tests on 21 metals, its reflectance near 633 nm missed the measured one by 4 percentage points in the median, but by 19 to 28 in copper, TiN and AuAl₂, and in an earlier test by 38 in VN."}, "notes": ["The spectrum is that of independent particles, without local fields or spin–orbit coupling. The free electrons' damping isn't calculated, but taken as 0.1 eV. The transitions between bands are smeared by 0.1 eV, and their lifetimes, which would smooth peaks and dips, are left out.", "A reflectance is a flat surface's at normal incidence, and the colour is that of its mirror reflection in daylight. They and ε are means over polarisations. The film is free-standing and has that mean ε, and the sunlight is AM1.5G. The sphere is far smaller than the wavelength, and a value for a range is a mean over photon energy.", "The lowest plasmon is taken as the first energy at which ε₁ rises through zero with an ε₂ under 2, or under 5 if that zero is sharp. The strongest peak of energy loss can lie far higher. Over 8 eV ε₁ often grazes zero, so the plasmon can be many eV wide, and another zero could have counted. Its energy hasn't been tested against measurement."], "values": {"unscreened_plasma_energy_of_free_electrons_eV": 3.26, "least_unscreened_plasma_energy_over_polarisations_eV": 2.91, "polarisation_of_plasmon_and_onset": "in the direction in which the crystal conducts best", "lowest_plasmon_eV": 18.01, "interband_onset_eV": null, "reflectance_percent": {"450 nm": 54, "550 nm": 57, "633 nm": 57, "650 nm": 57}, "permittivity_at_633_nm": {"ε1": 1.9, "ε2": 26}, "interband_ε2": {"0.5 eV": 60, "0.75 eV": 63, "1 eV": 53, "1.25 eV": 39, "1.5 eV": 32, "2 eV": 26, "3 eV": 20, "5 eV": 9.7}, "colour_CIELAB": {"L*": 80, "a*": 1, "b*": 2, "C*": 2}, "sunlight_absorbed_by_an_opaque_piece_percent": 40, "daylight_through_a_10_nm_film_percent": 18, "width_of_hyperbolic_range_eV": 0.0, "absorption_of_a_small_sphere_in_water_um2_per_um3": {"400 to 700 nm": 11, "700 to 1350 nm": 4.0}, "mean_interband_ε2_from_800_to_2500_nm": 50}, "structure": {"cell": {"a": 12.92, "b": 4.425, "c": 2.835, "beta": 101.48}, "sites": [["Ti", "4i", 0.3973, 0, 0.1536], ["Mo", "2a", 0, 0, 0], ["Al", "4i", 0.1937, 0, 0.4929]], "relaxed_in": "r²SCAN", "starting_structure": "a calculated one from the Alexandria database"}, "ground_state": {"method": "r²SCAN", "program": "dft", "energy_above_hull_meV_per_atom": 85, "magnetic_order": "none"}, "notes_on_the_results": {"notes": ["The free electrons' plasma energy is 3.26 eV (3.7 at 11° from c, 3.1 along b and 2.9 at 22° from a). The plasmon is given for light polarised in the direction in which the crystal conducts best. That polarisation's ε₁ first rises through zero at 0.54 eV, but with an ε₂ of 51 that is too damped to count as a plasmon. The lowest zero that is sharp, or has little loss, is the plasmon at 18.01 eV.", "Up to 8 eV, the mean ε₂ of the transitions between bands has a local peak of 63 at 0.8 eV. For light polarised in the direction in which the crystal conducts best, the ε₂ of the transitions between bands is already over 1 at 0.3 eV, the lowest energy that is looked at, so no onset is given. A clear window, in which it stays under 1 just above the plasmon, is looked for only where the plasmon lies under 5 eV.", "At 633 nm, by axis, ε is −3.5 + 26i along b, 3.4 + 27i at 28° from a and 5.9 + 26i at 39° from c. Depending on the polarisation, the reflectance runs from 53 to 60%, a contrast of 7 points.", "The absorption of a small sphere of it in water has no strong, clear peak between 0.5 and 5 eV, but rises to 54 μm² per μm³ by 5 eV. The sphere's plasmon needs ε₁ near −3.5 and a small ε₂.", "From 0.90 eV to 3.10 eV, ε₁ is negative for one polarisation and positive for another, and that is the widest of several such stretches. But to count as hyperbolic it has to be larger in size than ε₂ in both, and no such range is 0.05 eV wide. Within that stretch it comes nearest at 1.08 eV, where ε is −17 + 44i at 45° from a and 13 + 54i along b."]}, "run_times": {"this_property": ["r²SCAN single point with independent-particle optics (5 atoms, 780 k-points, 390-point k-mesh for the optics, 63 bands, k·p interpolation between the k-points): 54 s on 4 vCPUs (AMD EPYC)."]}}